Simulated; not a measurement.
{"formula": "InSiO3", "space_group": "P-31m", "property": "point defect", "of": {"defect": "S on O's site"}, "method": {"name": "HSE06 supercell at one k-point, with the atoms held where r²SCAN left them after a search in PBEsol, and corrected for its size", "program": "VASP 6.6.1, with our DFT code for the band gap and the permittivities, and pydefect 0.10.1 for the correction", "known_error": "This sort of defect wasn't checked systematically, but donors' levels deeper than 0.1 eV were 0.3 eV from measured ones on average, and anion vacancies' 0.5 eV; it binds localised holes less deeply than our study in r²SCAN, by up to 2 eV in the widest gaps."}, "notes": ["VASP then ran HSE06 on six of the defect's structures and on the perfect cell, with the atoms held. Those are the states that were stable in r²SCAN or might become so, and the hybrid hasn't tested any other charge. The valence-band top is the perfect cell's highest level, moved by r²SCAN's step from its k-point to the true top, and the gap of 4.4 eV is HSE06's by our DFT code.", "The remaining notes are on the crystal's structure and ground state.", "The gap in r²SCAN is typically 20 to 30% too narrow, by our tests."], "caution": "Some of these results are doubtful; see the notes after them.", "structure": {"cell": {"a": 4.75, "c": 6.827}, "sites": [["In", "2e", 0, 0, 0.3007], ["Si", "2c", "1/3", "2/3", 0], ["O", "6k", 0.379, 0, 0.1437]], "relaxed_in": "r²SCAN", "starting_structure": "a calculated one from the Alexandria database"}, "values": {"host_band_gap_eV": 4.35, "stable_charges": [2, 0], "transition_levels": [{"charges": "+2/0", "above_valence_band_eV": 1.5, "below_conduction_band_eV": 2.85}]}, "ground_state": {"method": "r²SCAN", "program": "our DFT code", "energy_above_hull_meV_per_atom": 74, "magnetic_order": "none"}, "notes_on_the_results": {"notes": ["Charges from +2 to −2 were calculated, in a supercell of 80 atoms whose images lie 10.7 Å apart. There, at one mean-value k-point, away from Γ, VASP relaxed 20 defect structures with PBEsol, and then, with r²SCAN, the best at each charge that the defect held. A relaxation stops, often at its first step in the second functional, once it is predicted to gain under 4 meV more in the first or 8 meV in the second, and that gain is counted. One that runs out of steps may have up to 50 meV left. The size correction (after Kumagai and Oba) uses a static permittivity of 7.6 to 9.2 by axis. Of two sites it is on the one that is lowest at a charge of 0, by 0.05 eV in PBEsol. Its other charges were started only there, and on another site its levels may differ.", "As the Fermi level rises through the gap, the defect's charge goes from +2 to 0. (+2/0) lies 1.50 eV above the valence-band top and 2.85 eV below the conduction-band bottom. It takes more than one electron at once (negative U), and there the charge +1 lies 0.15 eV higher. No negative state was found to be stable in the gap (though the crossing (0/−1) lies only 0.14 eV inside the conduction band).", "Counting from the valence-band top, the study from r²SCAN's energies, in the same gap, has (+2/+1) unsettled at 1.32 eV; (+1/0) at 1.66 eV; (0/−2) at 4.33 eV. That study's energy at a charge of +1 isn't plain r²SCAN's, whose self-interaction tends to spread a carrier. The trapped hole's energy is taken from its orbital, as calculated in the same structure without that carrier.", "At a charge of 0, it has 2 Si at 2.29 Å, 1 In at 2.45 Å and 3 O at 2.74 Å, where O had 2 Si at 1.78 Å, 1 In at 2.10 Å and 3 O at 2.27 to 2.58 Å, and lies 0.7 Å off the site. At a charge of +2, it has 2 In at 2.29 to 2.40 Å, where O had 2 Si at 1.78 Å and 1 In at 2.10 Å (of which 2 Si are now 3.76 Å away), and lies 2.2 Å off the site.", "With self-interaction taken out, the study in r²SCAN traps a hole 1.66 eV from the valence-band top, at a charge of +1. Methods can differ by half an eV or more on such a carrier, even on one structure.", "At a charge of +2 it has moved so far that it is really an interstitial beside a vacancy. An electron that might trap itself beside it wasn't sought. Only the nearest neighbours are listed, so longer bonds may be left out.", "HSE06 often makes so wide a gap too narrow, by a few tenths of an eV or, in the widest, by over 2 eV, so levels may lie further from one edge or both than is given, and one just inside the true gap may be missed.", "The remaining notes are on the crystal's structure and ground state.", "The crystal's relaxation began in space group P-1 with 10 atoms in the primitive cell, and ended within 0.03 Å of the higher symmetry of space group P-31m."]}, "run_times": {"this_property": ["Our DFT code, r²SCAN single point, 2 runs (10 atoms): 4 s (75 k-points) and 8 s (288 k-points) on 4 vCPUs.", "Our DFT code, HSE06 single point with band energies (10 atoms, 45 k-points, bands at 5 k-points): 41 s on 16 vCPUs (AMD EPYC).", "Our DFT code, r²SCAN single point with band energies (10 atoms, 144 k-points, bands at 4 k-points): 11 s on 4 vCPUs (Intel Xeon 6975P-C).", "Our DFT code, r²SCAN DFPT Γ-point phonons, permittivity and Born charges with their ground state (10 atoms, 75 k-points, further k-points of its own for the field's response): 18 s on 16 vCPUs (AMD EPYC).", "pydefect, finite-size charge corrections, 42 runs: 2 to 7 s each on 4 vCPUs (AMD EPYC), summing to 2.3 min.", "Its runs, timed or not, include those on the perfect crystal, and the semilocal search for the defect's structures."]}}